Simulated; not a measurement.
{"formula": "Tl6SeBr2Cl2", "space_group": "C2/m", "property": "relaxed structure and formation energy", "method": {"name": "r²SCAN+rVV10", "program": "our DFT code"}, "notes": ["A learned potential took the relaxation's first steps, and DFT finished it. No distortion of lower symmetry was looked for, except any that an order of spins or orbitals brings, so the crystal may be unstable against one.", "The values with spin–orbit coupling rest on a further run, with no atom moved. All the others leave it out. In our tests on six compounds, our DFT code and VASP differed by 0.01 eV per atom on average in the coupling's effect on the formation energy.", "The hull is built from a list of measured and predicted phases of these elements, in the same method. Most of those were relaxed by a learned potential and then loosely by DFT, which in a few left the potential's cell as it was.", "Without spin–orbit coupling, which lowers free atoms of Tl, Pb, Bi and Po, the cohesive energy is too high.", "A label such as Tl1 counts that element's sites, in the structure's order.", "Our list of phases has no other structure of this formula, so none was compared.", "Without spin–orbit coupling, the gap in r²SCAN+rVV10 of a halide of Tl or Pb is typically about 10% too narrow.", "With spin–orbit coupling a gap in r²SCAN+rVV10 is usually too narrow, so it needn't be nearer the real one than the gap without."], "structure": {"cell": {"a": 6.863, "b": 14.061, "c": 8.02, "beta": 114.17}, "sites": [["Tl", "4i", 0.2775, 0, 0.7959], ["Tl", "8j", 0.1997, 0.351, 0.7374], ["Se", "2a", 0, 0, 0], ["Br", "4h", 0, 0.1469, 0.5], ["Cl", "4g", 0, 0.2907, 0]], "relaxed_in": "r²SCAN+rVV10", "before_relaxation": {"source": "a calculated one from the Alexandria database", "space_group": "C2/m", "cell": {"a": 7.413, "b": 14.452, "c": 8.135, "beta": 113.07}, "sites": [["Tl", "4i", 0.2611, 0, 0.7931], ["Tl", "8j", 0.2325, 0.3444, 0.7499], ["Se", "2a", 0, 0, 0], ["Br", "4h", 0, 0.147, 0.5], ["Cl", "4g", 0, 0.2987, 0]]}}, "values": {"formation_energy_eV_per_atom": -0.862, "energy_above_hull_meV_per_atom": 48, "cohesive_energy_eV_per_atom": 2.9, "band_gap_eV": 1.43, "gap_is_direct": false, "least_direct_gap_eV": 1.79, "density_g_per_cm3": 7.22, "volume_Å3_per_atom": 32.09, "magnetic_order": "none", "formation_energy_with_spin_orbit_eV_per_atom": -0.785, "band_gap_with_spin_orbit_eV": 1.29, "least_direct_gap_with_spin_orbit_eV": 1.64, "dimensions_of_bonding": 3, "is_polar": false, "nearest_neighbours_Å": {"Tl–Se": 2.98, "Tl–Cl": 3.02, "Tl–Br": 3.13}, "neighbours": {"Tl1": "1 Se at 2.98 Å, 2 Br at 3.13 Å, 2 Cl at 3.41 Å and 3 Tl (1 at 3.44 and 2 at 3.76 Å)", "Tl2": "2 Cl at 3.02 and 3.06 Å, 1 Se at 3.09 Å, 2 Br at 3.33 and 3.41 Å and 2 Tl at 3.67 and 3.76 Å", "Se": "6 Tl (2 at 2.98 and 4 at 3.09 Å)", "Br": "6 Tl (2 at 3.13, 2 at 3.33 and 2 at 3.41 Å)", "Cl": "6 Tl (2 at 3.02, 2 at 3.06 and 2 at 3.41 Å)"}, "lowest_mixture_of_other_formulas": [{"formula": "Tl6SeBr4", "space_group": "P4/mnc", "share_of_atoms": 0.429, "formation_energy_eV_per_atom": -0.816, "structure_is_by_analogy": true}, {"formula": "TlCl", "space_group": "Pm-3m", "share_of_atoms": 0.364, "formation_energy_eV_per_atom": -1.214, "structure_is_from": "the Materials Project"}, {"formula": "Tl5Se2Br", "space_group": "I4/mcm", "share_of_atoms": 0.208, "formation_energy_eV_per_atom": -0.572, "structure_is_from": "the Materials Project"}], "energy_above_that_mixture_meV_per_atom": 48}, "notes_on_the_results": {"notes": ["Through its 1 Se, 2 Br and 2 Cl, each Tl shares edges with 8 Tl, and corners with 9 Tl (Tl–Cl/Br/Se–Tl 65 to 180°).", "The formation energy is relative to hcp Tl, trigonal Se, solid Br₂ and Cl₂ molecules.", "No moments survive from a start with parallel spins.", "The band gap is indirect, from the zone-boundary point k = (0, 1, 0) to the zone-boundary point k = (0.5, 0.5, −0.5). The least direct gap lies at Γ. Here k is in the reciprocal axes of the conventional cell."], "on_the_method": {"known_error": "On compounds with a large volume per atom in our tests, it missed measured formation enthalpies by 0.06 eV per atom and volumes by 1.7% on average. Its competing phases and elements may have used any of our builds. Put on one zero, their energies agreed within 0.13 meV per atom in nine of ten, but about one magnetic run in fifty ended in another state."}}, "run_times": {"relaxation_and_ground_state": ["The learned potential PET-MAD, first guess at the structure, which DFT may not use (11 atoms): 17 s on 4 vCPUs (AMD EPYC).", "Our DFT code, r²SCAN+rVV10 single point, 2 runs (11 atoms): 9 s (3×3×3 k-mesh) and 17 s (40 k-points, spin-polarised) on 4 vCPUs (Intel Xeon).", "Our DFT code, r²SCAN+rVV10 relaxation, 2 runs (11 atoms): 11 s (108 k-points, 2 steps) and 13 s (40 k-points, 9 steps) on 16 vCPUs (Intel Xeon).", "Our DFT code, r²SCAN+rVV10 single point with band energies, 2 runs (11 atoms, 40 k-points): 8 s (bands at 36 k-points) and 15 s (bands at 77 k-points) on 16 vCPUs (Intel Xeon).", "Our DFT code, r²SCAN+rVV10 single point with band energies (11 atoms, 40 k-points, bands at 17 k-points): 16 s on 4 vCPUs (Intel Xeon).", "Our DFT code, r²SCAN+rVV10+SOC single point with band energies, 2 runs (11 atoms, 3×3×3 k-mesh): 14 s (with a search for the band edges over many further k-points) and 16 s (bands at 11 k-points) on 16 vCPUs (Intel Xeon).", "Together these used 24 vCPU-minutes."]}}